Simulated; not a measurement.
{"formula": "NiV3(PO4)6", "space_group": "P1", "property": "band gap and magnetic moments under pressure", "method": {"name": "r²SCAN+U (U = 2.4 eV on Ni and 1 eV on V), from cells of slightly less and more volume with the shape and atoms relaxed, at 0 K", "program": "dft", "known_error": "In our tests of r²SCAN on nine mostly stiff crystals without moments, the gap's dE/d ln V was on average 1.0 eV from the measured one and its dE/dP 7 meV per GPa, though a soft crystal's error per GPa can be many times that, and those tests say nothing of a magnet's slopes."}, "notes": ["The remaining notes are on the crystal's structure and ground state.", "In our tests on oxides, the gap in r²SCAN with a U missed measured ones by 0.5 eV on average, and was about as often too wide as too narrow.", "r²SCAN+U can choose the wrong magnetic order, or give one to a crystal that really has none.", "With a U, an order of the d orbitals can distort a crystal far more than it really does."], "caution": "The crystal's structure or ground state is in some doubt; see the notes after the results.", "structure": {"cell": {"a": 8.195, "b": 8.241, "c": 8.537, "alpha": 61.47, "beta": 89.79, "gamma": 60.5}, "sites": [["Ni", "1a", 0, 0, 0], ["V", "1a", 0.2161, 0.5616, 0.6549], ["V", "1a", 0.4918, 0.0112, 0.4852], ["V", "1a", 0.7108, 0.5732, 0.1382], ["P", "1a", 0.1052, 0.0693, 0.3093], ["P", "1a", 0.3221, 0.0672, 0.8227], ["P", "1a", 0.3811, 0.5059, 0.3152], ["P", "1a", 0.604, 0.5118, 0.8162], ["P", "1a", 0.8241, 0.7956, 0.3127], ["P", "1a", 0.8843, 0.7929, 0.8181], ["O", "1a", 0.0861, 0.6546, 0.7982], ["O", "1a", 0.1286, 0.0445, 0.1443], ["O", "1a", 0.1484, 0.8619, 0.49], ["O", "1a", 0.1613, 0.0256, 0.8392], ["O", "1a", 0.1954, 0.6702, 0.1571], ["O", "1a", 0.2553, 0.1223, 0.3377], ["O", "1a", 0.2562, 0.2903, 0.8025], ["O", "1a", 0.3563, 0.4853, 0.5008], ["O", "1a", 0.3636, 0.0973, 0.6382], ["O", "1a", 0.4431, 0.4689, 0.7973], ["O", "1a", 0.4663, 0.2756, 0.345], ["O", "1a", 0.5141, 0.8887, 0.9853], ["O", "1a", 0.5298, 0.7385, 0.6357], ["O", "1a", 0.5481, 0.5469, 0.2822], ["O", "1a", 0.5871, 0.544, 0.9816], ["O", "1a", 0.6229, 0.9167, 0.3406], ["O", "1a", 0.7304, 0.9053, 0.6372], ["O", "1a", 0.8022, 0.3376, 0.8376], ["O", "1a", 0.8263, 0.6295, 0.274], ["O", "1a", 0.8344, 0.9783, 0.1534], ["O", "1a", 0.8631, 0.617, 0.9802], ["O", "1a", 0.8642, 0.9697, 0.8436], ["O", "1a", 0.901, 0.2701, 0.2728], ["O", "1a", 0.986, 0.6545, 0.497]], "relaxed_in": "r²SCAN+U (U = 2.4 eV on Ni and 1 eV on V)", "starting_structure": "a calculated one from the Materials Project"}, "values": {"gap_slope_with_pressure_meV_per_GPa": 44.5, "gap_slope_with_log_volume_eV": -2.81, "least_direct_gap_slope_with_log_volume_eV": -2.77, "log_moment_slope_with_log_volume": 2.15, "hydrostatic_bulk_modulus_GPa": 63.0}, "ground_state": {"method": "r²SCAN+U", "program": "dft", "energy_above_hull_meV_per_atom": 60, "band_gap_eV": 0.46, "magnetic_order": "ferromagnetic"}, "notes_on_the_results": {"notes": ["With 2% less and more volume (steps of 0.02 in ln V), and the shape and atoms relaxed, in the same magnetic order, the pressure changes by +1.30 and −1.22 GPa, which is a bulk modulus of 63.0 GPa. Each 1% of volume changes a by 0.32%, b by 0.30% and c by 0.34%, and the angles too.", "The r²SCAN+U gap changes by +54 meV when squeezed and by −59 meV when stretched, so dE/d ln V is −2.81 eV and dE/dP is 44.5 meV per GPa.", "The least direct gap changes by +53 meV when squeezed and by −57 meV when stretched, so its dE/d ln V is −2.77 eV and its dE/dP is 44.0 meV per GPa.", "The integral of the spin density's size, which is 0.05 μB per atom, changes by −3.98% when squeezed and by +4.60% when stretched, so d ln m/d ln V is 2.15. The net moment doesn't change.", "The remaining notes are on the crystal's structure and ground state.", "The crystal's relaxation began in space group R3 with 34 atoms in the primitive cell, and didn't keep that symmetry.", "The spins lie 8.2 Å or more apart and hardly couple, so they would be paramagnetic at all but the lowest temperatures."]}, "run_times": {"this_property": ["r²SCAN+U relaxation in a fixed cell, 11 runs (34 atoms, 5×5×5 k-mesh, spin-polarised): from 2.2 min (1 step) to 8.2 min (8 steps) on 16 vCPUs (AMD EPYC), summing to 68 min.", "r²SCAN+U single point with band energies, 3 runs (34 atoms, 5×5×5 k-mesh, bands at 52 k-points, spin-polarised): 88 s to 2.2 min each on 16 vCPUs (AMD EPYC), summing to 5.2 min.", "Together these used 19 vCPU-hours."]}}